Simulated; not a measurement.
{"series": "Exchange of F in MF5 with SiH4, giving the hydride and SiH3–F, in the gas", "what_changes": "the central atom, M", "about": "These values are gathered from the members' own records, and the series may have further members that aren't given here. A pair of members is compared in the methods that have both. The methods disagree on it if two put it in opposite orders, each by more than any stated margin, and it's otherwise too close to tell if one is within that margin. Signs are counted likewise. A percentage is null where the mean size is within the margin. Agreement between methods doesn't show that they're right.", "quantities": [{"quantity": "the reaction's enthalpy at 298 K, in kJ/mol", "methods_and_checks": ["Single points, in Gaussian bases, on PBE0-D3(BJ) structures, with shared vibrational and spin–orbit terms. CCSD(T) is in a triple-zeta basis, with MP2's correction to quadruple zeta. A member may never have been made. The check that follows covers only the members that are marked as within it. On 30 measured exchange enthalpies (nearly all the mean, per ligand, of replacing all of a centre's halides, methyls or hydrides with HF or water), ωB97M-V is off by a mean of 5 kJ/mol (11%), and passes the marks that were set beforehand."], "members": [{"member": "NbF5", "ωB97M-V": 41.4, "PBE0-D3(BJ)": 46.5, "r²SCAN-D4": 54.5, "ωB97M(2)": 46.2, "CCSD(T)": 34.5}, {"member": "TaF5", "ωB97M-V": 47.7, "PBE0-D3(BJ)": 52.4, "r²SCAN-D4": 58.7, "ωB97M(2)": 49.6, "CCSD(T)": 51.6}, {"member": "MoF5", "ωB97M-V": -31.4, "PBE0-D3(BJ)": -22.4, "r²SCAN-D4": -13.5, "ωB97M(2)": -24.6, "CCSD(T)": -42.3}, {"member": "WF5", "ωB97M-V": -28.7, "PBE0-D3(BJ)": -22.0, "r²SCAN-D4": -17.3, "ωB97M(2)": -26.2, "CCSD(T)": -31.5}, {"member": "RuF5", "ωB97M-V": -205.8, "PBE0-D3(BJ)": -190.9, "r²SCAN-D4": -172.3, "ωB97M(2)": -194.4, "CCSD(T)": -223.0}, {"member": "IrF5", "note": "IrHF4 has a degenerate ground state, whose spin–orbit lowering (about 19 kJ/mol to first order) is treated only roughly, and may be missed in part or wholly. Every method shares that error. In ωB97M-V the broken-symmetry singlet (a mixture of spins, with ⟨S²⟩ = 0.62 in ωB97M-V) of IrHF4 is only 9 kJ/mol higher, which is too little to be sure of its spin.", "ωB97M-V": -278.3, "PBE0-D3(BJ)": -267.9, "r²SCAN-D4": -255.7, "ωB97M(2)": -272.4, "CCSD(T)": -291.2}], "agreement": {"margin": 4.0, "all methods": {"on_each_member's_sign": {"agree": 6, "disagree": 0}, "on_each_pair's_order": {"agree": 13, "disagree": 0, "too_close_to_tell": 2}}, "PBE0-D3(BJ) against ωB97M-V": {"on_each_member's_sign": {"agree": 6, "disagree": 0}, "on_each_pair's_order": {"agree": 14, "disagree": 0, "too_close_to_tell": 1}, "mean_difference": 8.47, "mean_absolute_difference_as_percent_of_the_mean_size": 8.0, "mean_absolute_difference_in_changes_between_members_as_percent_of_their_mean_size": 2.9}, "r²SCAN-D4 against ωB97M-V": {"on_each_member's_sign": {"agree": 6, "disagree": 0}, "on_each_pair's_order": {"agree": 14, "disagree": 0, "too_close_to_tell": 1}, "mean_difference": 18.3, "mean_absolute_difference_as_percent_of_the_mean_size": 17.3, "mean_absolute_difference_in_changes_between_members_as_percent_of_their_mean_size": 6.4}, "ωB97M(2) against ωB97M-V": {"on_each_member's_sign": {"agree": 6, "disagree": 0}, "on_each_pair's_order": {"agree": 13, "disagree": 0, "too_close_to_tell": 2}, "mean_difference": 5.55, "mean_absolute_difference_as_percent_of_the_mean_size": 5.3, "mean_absolute_difference_in_changes_between_members_as_percent_of_their_mean_size": 2.6}, "CCSD(T) against ωB97M-V": {"on_each_member's_sign": {"agree": 6, "disagree": 0}, "on_each_pair's_order": {"agree": 14, "disagree": 0, "too_close_to_tell": 1}, "mean_difference": -7.8, "mean_absolute_difference_as_percent_of_the_mean_size": 8.6, "mean_absolute_difference_in_changes_between_members_as_percent_of_their_mean_size": 5.9}}}, {"quantity": "the saddle point's enthalpy over the separate reactants at 298 K, in kJ/mol", "methods_and_checks": ["Single points, in Gaussian bases, on PBE0-D3(BJ) structures, with shared vibrational and spin–orbit terms. CCSD(T) is in a triple-zeta basis, with MP2's correction to quadruple zeta. A member may never have been made. The check that follows covers only the members that are marked as within it. A check on 9 measured activation energies (of β-hydride elimination from alkyls of B, Al and Ga, and of the decay of SiH4, Si2H6 and GeH4) missed its marks, as only 5 gave a saddle in PBE0. With ωB97M-V added for such saddles, 9 of the same cases give one, and ωB97M-V is off by a mean of 10 kJ/mol (6.3%), and most on Si2H6, whose saddle lies under its products. Its changes between like molecules are 83% off, and too few are clear for a verdict. Any complex of the two reactants isn't calculated here. Where a Lewis acid meets a base such as NH3 or H2O, the barrier from their complex can be higher by 100 kJ/mol or more."], "members": [{"member": "NbF5", "ωB97M-V": 73.7, "PBE0-D3(BJ)": 72.9, "r²SCAN-D4": 71.0, "ωB97M(2)": 76.5, "CCSD(T)": 72.6}, {"member": "TaF5", "ωB97M-V": 68.3, "PBE0-D3(BJ)": 70.3, "r²SCAN-D4": 69.2, "ωB97M(2)": 69.4, "CCSD(T)": 72.9}, {"member": "MoF5", "ωB97M-V": 45.7, "PBE0-D3(BJ)": 44.4, "r²SCAN-D4": 41.1, "ωB97M(2)": 48.3, "CCSD(T)": 42.6}, {"member": "WF5", "ωB97M-V": 31.8, "PBE0-D3(BJ)": 32.1, "r²SCAN-D4": 27.5, "ωB97M(2)": 32.7, "CCSD(T)": 34.4}, {"member": "RuF5", "note": "The saddle lies below the separate reactants, which first bind to each other. Oxidative addition followed by reductive elimination, a common path on a centre with d electrons to spare, wasn't searched.", "ωB97M-V": -49.9, "PBE0-D3(BJ)": -49.2, "r²SCAN-D4": -51.2, "ωB97M(2)": -47.6, "CCSD(T)": -55.8}, {"member": "IrF5", "note": "The saddle lies below the separate reactants, which first bind to each other. Oxidative addition followed by reductive elimination, a common path on a centre with d electrons to spare, wasn't searched. IrHF4 has a degenerate ground state, whose spin–orbit lowering (about 19 kJ/mol to first order) is treated only roughly, and may be missed in part or wholly. Every method shares that error. Its own record has more doubts.", "ωB97M-V": -103.1, "PBE0-D3(BJ)": -104.7, "r²SCAN-D4": -108.8, "ωB97M(2)": -103.0, "CCSD(T)": -104.7}], "agreement": {"margin": 4.0, "all methods": {"on_each_member's_sign": {"agree": 6, "disagree": 0}, "on_each_pair's_order": {"agree": 14, "disagree": 0, "too_close_to_tell": 1}}, "PBE0-D3(BJ) against ωB97M-V": {"on_each_member's_sign": {"agree": 6, "disagree": 0}, "on_each_pair's_order": {"agree": 14, "disagree": 0, "too_close_to_tell": 1}, "mean_difference": -0.117, "mean_absolute_difference_as_percent_of_the_mean_size": 1.8, "mean_absolute_difference_in_changes_between_members_as_percent_of_their_mean_size": 2.0}, "r²SCAN-D4 against ωB97M-V": {"on_each_member's_sign": {"agree": 6, "disagree": 0}, "on_each_pair's_order": {"agree": 14, "disagree": 0, "too_close_to_tell": 1}, "mean_difference": -2.95, "mean_absolute_difference_as_percent_of_the_mean_size": 5.2, "mean_absolute_difference_in_changes_between_members_as_percent_of_their_mean_size": 3.6}, "ωB97M(2) against ωB97M-V": {"on_each_member's_sign": {"agree": 6, "disagree": 0}, "on_each_pair's_order": {"agree": 15, "disagree": 0}, "mean_difference": 1.63, "mean_absolute_difference_as_percent_of_the_mean_size": 2.6, "mean_absolute_difference_in_changes_between_members_as_percent_of_their_mean_size": 1.6}, "CCSD(T) against ωB97M-V": {"on_each_member's_sign": {"agree": 6, "disagree": 0}, "on_each_pair's_order": {"agree": 14, "disagree": 0, "too_close_to_tell": 1}, "mean_difference": -0.75, "mean_absolute_difference_as_percent_of_the_mean_size": 5.1, "mean_absolute_difference_in_changes_between_members_as_percent_of_their_mean_size": 5.6}}}]}